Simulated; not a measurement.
{"formula": "WSe2", "space_group": "P6_3/mmc", "property": "an insulator's band gap by Slater's half-occupation idea, a semilocal stand-in for GW", "method": {"name": "the DFT-1/2 method, starting from the crystal as relaxed in r²SCAN+rVV10", "program": "VASP 6.6.1; Quantum ESPRESSO 7.5 for the free atoms' tabulated potentials", "run_in": "PBEsol-1/2", "in_general": "Ferreira, Marques and Teles's method (2008) adds to PBEsol the change in an atom's potential on losing half an electron, cut off to give the widest gap. It is self-consistent, without spin–orbit coupling. Against Tran and Blaha's measured gaps (2017), ours average 0.3 eV too wide for 32 semiconductors (at worst 1.0), and too narrow for five wide-gap oxides (0.5), seven wide-gap halides (1.0), and copper(I) oxide and halides (0.9). Quantum ESPRESSO's atomic code gives that change in the potential, and VASP the levels. Our own scripts trim the change, add it to the PAW data, choose the shells and radii, and find the band edges.", "caveats": ["Its base functional and its rule for d shells were kept here partly because the alternatives overshot measured gaps further, and this crystal may have been among those compared."]}, "caution": "Some of these results are doubtful; see the notes after them.", "structure": {"cell": {"a": 3.3, "c": 13.149}, "sites": [["W", "2c", "1/3", "2/3", 0.25], ["Se", "4f", "1/3", "2/3", 0.6233]], "relaxed_in": "r²SCAN+rVV10", "starting_structure": "a measured one from the Crystallography Open Database"}, "values": {"band_gap_in_PBEsol-1/2_in_eV": 1.25, "excess_of_the_least_direct_gap_over_the_band_gap_in_PBEsol-1/2_in_eV": 0.08}, "notes_on_the_results": {"notes": ["Band gap in PBEsol-1/2, by VASP, on the structure that r²SCAN+rVV10 gave: 1.25 eV, indirect, from Γ to a point near k = (0.19, 0.19, 0). The least direct gap is 1.33 eV, at K. Here k is in the reciprocal axes of the conventional cell.", "In plain PBEsol, the valence top's projection on the atoms' orbitals is 63% W d, 19% Se p and 11% W s. Half an electron was taken from W 5d.", "The radius was scanned on a coarser k-mesh, where plain PBEsol gives a gap of 0.98 eV. With W 5d's potential cut off at 1.98, 2.31 and 2.71 Å, the gap is 1.23, 1.24 and 0.93 eV, so 2.15 Å was taken, at the peak of a curve through those.", "With the correction, Se 4p holds 19% of the top on that mesh, short of the quarter from which a shell is corrected. Correcting it too would give 1.43 eV there, in place of 1.26. That threshold is only a convention, and a like crystal may fall on its other side.", "With the correction, the projection is 61% W d, 18% Se p and 13% W s at the valence top, and 67% W d and 22% Se p at the conduction bottom. Both edges have much W d in them. The correction lowers all of a shell's orbitals alike, so the method is unreliable for such a gap.", "Band gap in r²SCAN+rVV10 itself, by our DFT code in the ground state: 1.12 eV, indirect, from Γ to a point near k = (0.18, 0.18, 0)."], "on_the_method": {"caveats": ["With the correction, the projection is 61% W d, 18% Se p and 13% W s at the valence top, and 67% W d and 22% Se p at the conduction bottom. Both edges have much W d in them. The correction lowers all of a shell's orbitals alike, so the method is unreliable for such a gap."]}}, "run_times": {"this_calculation": ["VASP, PBEsol-1/2 ground state and band-edge search, with the coarser runs that choose the correction (6 atoms, 98 k-points): 83 s on 16 vCPUs (AMD EPYC)."]}}